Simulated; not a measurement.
{"formula": "Y2Ge", "space_group": "P-62m", "property": "plasma frequency and Fermi velocity", "method": {"name": "r²SCAN", "program": "The DFT code and BoltzTraP2 26.3.1", "known_error": "In our tests on 28 metals, its plasma frequencies missed the measured ones by 13% in the median and were mostly too high, most of all in the magnets Fe and FeSn, at 1.7 and 2.6 times the measured."}, "notes": ["BoltzTraP2 interpolated the bands from 96 irreducible k-points. The sums over the Fermi surface are at 300 K, without spin–orbit coupling. The plasma frequency is Drude's, unscreened. All electrons are taken to have one mean free path λ, which isn't calculated. Correlations that make electrons heavier are left out.", "These are the figures of the magnetic order that is given, and can change much with that order.", "The remaining notes are on the crystal's structure and ground state.", "r²SCAN can give a metal moments that are too large, or that the real one lacks, and can choose the wrong order."], "structure": {"cell": {"a": 7.931, "c": 4.27}, "sites": [["Y", "3f", 0.4097, 0, 0], ["Y", "3g", 0.7452, 0, 0.5], ["Ge", "1a", 0, 0, 0], ["Ge", "2d", "1/3", "2/3", 0.5]], "relaxed_in": "r²SCAN", "starting_structure": "a calculated one from the Open Quantum Materials Database"}, "values": {"plasma_frequency_eV": 2.01, "rms_fermi_velocity_1e5_m_per_s": 3.55, "resistivity_times_mean_free_path_1e-16_ohm_m2": 45.4, "lowest_plasma_frequency_eV": 1.34, "highest_plasma_frequency_eV": 2.92, "resistivity_times_mean_free_path_along_best_axis_1e-16_ohm_m2": 21.8, "resistivity_times_mean_free_path_along_worst_axis_1e-16_ohm_m2": 99.3, "spin_polarisation_of_current_percent": 70}, "ground_state": {"method": "r²SCAN", "program": "dft", "energy_above_hull_meV_per_atom": 38, "magnetic_order": "ferromagnetic"}, "notes_on_the_results": {"notes": ["The plasma frequency is 1.34 eV in the ab plane and 2.92 along c, with a root mean square of 2.01.", "The resistivity times λ is 99.3 × 10⁻¹⁶ Ω m² in the ab plane and 21.8 along c, with a harmonic mean of 45.4.", "The mean plasma frequency is 1.85 eV for the majority spin and 0.78 eV for the minority spin, which add in squares. In these sums the two spins have 0.29 and 0.03 states per eV and atom, with root-mean-square velocities of 3.42 and 4.61 × 10⁵ m/s. With one relaxation time, the current's spin polarisation is 70%, in favour of the majority spin."]}, "run_times": {"this_property": ["r²SCAN single point with band energies, 3 runs (9 atoms, 588 k-points, spin-polarised): from 23 s (bands at 42 k-points) to 47 s (bands at 320 k-points) on 16 vCPUs (AMD EPYC), summing to 93 s.", "BoltzTraP2, band interpolation and Boltzmann transport, 2 runs (9 atoms, 11 bands): 3 s (42 irreducible k-points) and 4 s (96 irreducible k-points) on 4 vCPUs (AMD EPYC).", "Together these used 25 vCPU-minutes."]}}